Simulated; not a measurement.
{"formula": "CaLa2Ag9", "space_group": "R-3m", "property": "relaxed structure and formation energy", "method": {"name": "r²SCAN", "program": "dft", "known_error": "On alloys and other crystals with few anions or none in our tests, it missed measured formation enthalpies by 0.05 eV per atom and volumes by 1.5% on average. Its competing phases and elements may have used any of our builds. Put on one zero, their energies agreed within 0.13 meV per atom in nine of ten, but about one magnetic run in fifty ended in another state."}, "notes": ["A learned potential took the relaxation's first steps, and DFT finished it. No distortion of lower symmetry was looked for, except any that an order of spins or orbitals brings, so the crystal may be unstable against one.", "The hull is built from a list of measured and predicted phases of these elements, in the same method. Most of those were relaxed by a learned potential and then loosely by DFT, which in a few left the potential's cell as it was.", "In our tests the cohesive energies of 22 transition metals missed by 0.4 eV per atom on average, and a compound carries its elements' errors in proportion.", "The states at the Fermi level are averaged over about 0.1 eV.", "A label such as Ag1 counts that element's sites, in the structure's order.", "The formation energy is relative to fcc Ca, double hcp La and fcc Ag.", "Our list of phases has no other structure of this formula, so none was compared."], "structure": {"cell": {"a": 5.68, "c": 28.145}, "sites": [["Ca", "3a", 0, 0, 0], ["La", "6c", 0, 0, 0.1436], ["Ag", "3b", 0, 0, 0.5], ["Ag", "6c", 0, 0, 0.3327], ["Ag", "18h", 0.1665, 0.8335, 0.2511]], "relaxed_in": "r²SCAN", "before_relaxation": {"source": "a calculated one from the Alexandria database", "space_group": "R-3m", "cell": {"a": 5.739, "c": 28.306}, "sites": [["Ca", "3a", 0, 0, 0], ["La", "6c", 0, 0, 0.1426], ["Ag", "3b", 0, 0, 0.5], ["Ag", "6c", 0, 0, 0.333], ["Ag", "18h", 0.1659, 0.8341, 0.2504]]}}, "values": {"formation_energy_eV_per_atom": -0.187, "energy_above_hull_meV_per_atom": 75, "cohesive_energy_eV_per_atom": 3.17, "band_gap_eV": 0.0, "states_at_fermi_level_per_eV_per_atom": 0.63, "unenhanced_sommerfeld_coefficient_mJ_per_K2_per_mol_of_atoms": 1.48, "density_g_per_cm3": 8.16, "volume_Å3_per_atom": 21.84, "magnetic_order": "none", "dimensions_of_bonding": 3, "is_polar": false, "nearest_neighbours_Å": {"Ag–Ag": 2.82, "Ca–Ag": 3.28, "La–Ag": 3.32}, "neighbours": {"Ca": "18 Ag (6 at 3.28 and 12 at 3.66 Å) and 2 La at 4.04 Å", "La": "12 Ag (6 at 3.32, 3 at 3.34 and 3 at 3.44 Å), 3 La at 3.53 Å and 1 Ca at 4.04 Å", "Ag1": "6 Ag at 2.89 Å and 6 La at 3.34 Å [icosahedron]", "Ag2": "9 Ag (3 at 2.82, 3 at 2.85 and 3 at 3.28 Å) and 3 Ca at 3.28 Å", "Ag3": "7 Ag at 2.82 to 2.89 Å, 3 La (2 at 3.32 and 1 at 3.44 Å) and 2 Ca at 3.66 Å [icosahedron]"}, "lowest_mixture_of_other_formulas": [{"formula": "La14Ag51", "space_group": "P-6", "share_of_atoms": 0.707, "formation_energy_eV_per_atom": -0.253, "structure_is_from": "the Materials Project"}, {"formula": "CaAg2", "space_group": "Imma", "share_of_atoms": 0.206, "formation_energy_eV_per_atom": -0.28, "structure_is_from": "the Materials Project"}, {"formula": "CaLaAg4", "space_group": "Imm2", "share_of_atoms": 0.087, "formation_energy_eV_per_atom": -0.29, "structure_is_from": "OQMD"}], "energy_above_that_mixture_meV_per_atom": 75}, "notes_on_the_results": {"notes": ["No lower state came from starting with parallel or opposed spins."]}, "run_times": {"relaxation_and_ground_state": ["The learned potential PET-MAD, first guess at the structure, which DFT may not use (12 atoms): 13 s on 4 vCPUs (AMD EPYC).", "r²SCAN single point, 9 runs (12 atoms): from 19 s (196 k-points, light settings) to 69 s (108 k-points, spin-polarised, light settings) on 4 vCPUs (Intel Xeon), summing to 4.7 min.", "r²SCAN single point, 4 runs (24 atoms, spin-polarised, light settings): from 25 s (98 k-points) to 64 s (100 k-points) on 16 vCPUs (Intel Xeon), summing to 2.9 min.", "r²SCAN relaxation (12 atoms, 196 k-points, 4 steps): 9 s on 16 vCPUs (Intel Xeon).", "r²SCAN single point with band energies (12 atoms, 196 k-points, bands at 98 k-points): 10 s on 16 vCPUs (Intel Xeon).", "Together these used 70 vCPU-minutes."]}}